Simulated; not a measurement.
{"formula": "CaScIr", "space_group": "P4/nmm", "property": "relaxed structure and formation energy", "method": {"name": "r²SCAN", "program": "our DFT code", "known_error": "On alloys and other crystals with few anions or none in our tests, it missed measured formation enthalpies by 0.05 eV per atom and volumes by 1.5% on average. Its competing phases and elements may have used any of our builds. Put on one zero, their energies agreed within 0.13 meV per atom in nine of ten, but about one magnetic run in fifty ended in another state."}, "notes": ["A learned potential took the relaxation's first steps, and DFT finished it. No distortion of lower symmetry was looked for, except any that an order of spins or orbitals brings, so the crystal may be unstable against one.", "The values with spin–orbit coupling rest on a further run, with no atom moved. All the others leave it out. In our tests on six compounds, our DFT code and VASP differed by 0.01 eV per atom on average in the coupling's effect on the formation energy.", "The hull is built from a list of measured and predicted phases of these elements, in the same method. Most of those were relaxed by a learned potential and then loosely by DFT, which in a few left the potential's cell as it was.", "In our tests the cohesive energies of 22 transition metals missed by 0.4 eV per atom on average, and a compound carries its elements' errors in proportion.", "The states at the Fermi level are averaged over about 0.1 eV.", "The formation energy is relative to fcc Ca, hcp Sc (ferromagnetic in r²SCAN, unlike the real metal; the moments lower that metal by about 40 meV per Sc atom) and fcc Ir.", "Our list of phases has no other structure of this formula, so none was compared."], "values": {"formation_energy_eV_per_atom": -0.689, "energy_above_hull_meV_per_atom": 59, "cohesive_energy_eV_per_atom": 5.1, "band_gap_eV": 0.0, "states_at_fermi_level_per_eV_per_atom": 0.33, "unenhanced_sommerfeld_coefficient_mJ_per_K2_per_mol_of_atoms": 0.77, "density_g_per_cm3": 6.59, "volume_Å3_per_atom": 23.29, "magnetic_order": "none", "formation_energy_with_spin_orbit_eV_per_atom": -0.667, "band_gap_with_spin_orbit_eV": 0.0, "states_at_fermi_level_with_spin_orbit_per_eV_per_atom": 0.23, "dimensions_of_bonding": 3, "is_polar": false, "nearest_neighbours_Å": {"Sc–Ir": 2.68, "Ca–Ir": 3.12}, "neighbours": {"Ca": "5 Ir (1 at 3.12 and 4 at 3.28 Å), 4 Sc at 3.44 Å and 4 Ca at 3.69 Å", "Sc": "4 Ir at 2.68 Å, 4 Sc at 3.09 Å and 4 Ca at 3.44 Å [distorted cuboctahedron]", "Ir": "4 Sc at 2.68 Å and 5 Ca (1 at 3.12 and 4 at 3.28 Å)"}, "lowest_mixture_of_other_formulas": [{"formula": "ScIr", "space_group": "Pm-3m", "share_of_atoms": 0.667, "formation_energy_eV_per_atom": -1.122, "structure_is_from": "the Materials Project"}, {"formula": "Ca", "share_of_atoms": 0.333}], "energy_above_that_mixture_meV_per_atom": 59}, "structure": {"origin_choice": 2, "cell": {"a": 4.365, "c": 7.334}, "sites": [["Ca", "2c", 0.25, 0.25, 0.3626], ["Sc", "2a", 0.75, 0.25, 0], ["Ir", "2c", 0.25, 0.25, 0.7886]], "relaxed_in": "r²SCAN", "before_relaxation": {"source": "a calculated one from the Alexandria database", "space_group": "P4/nmm", "origin_choice": 2, "cell": {"a": 4.365, "c": 7.425}, "sites": [["Ca", "2c", 0.25, 0.25, 0.3616], ["Sc", "2a", 0.75, 0.25, 0], ["Ir", "2c", 0.25, 0.25, 0.7872]]}}, "notes_on_the_results": {"notes": ["No lower state came from starting with parallel spins."]}, "run_times": {"relaxation_and_ground_state": ["The learned potential PET-MAD, first guess at the structure, which DFT may not use (6 atoms): 13 s on 4 vCPUs (AMD EPYC).", "Our DFT code, r²SCAN single point, 5 runs (6 atoms): from 7 s (216 k-points, light settings) to 13 s (216 k-points, spin-polarised, light settings) on 4 vCPUs (AMD EPYC), summing to 53 s.", "Our DFT code, r²SCAN relaxation (6 atoms, 294 k-points, 6 steps): 19 s on 4 vCPUs (AMD EPYC).", "Our DFT code, r²SCAN single point with band energies (6 atoms, 384 k-points, bands at 165 k-points): 17 s on 4 vCPUs (AMD EPYC).", "Our DFT code, r²SCAN single point with density of states (6 atoms, 128 k-points, 1,024-point k-mesh for the density of states): 14 s on 4 vCPUs (AMD EPYC).", "Our DFT code, r²SCAN+SOC single point with density of states (6 atoms, 128 k-points, 1,024-point k-mesh for the density of states): 20 s on 16 vCPUs (AMD EPYC).", "Together these used 13 vCPU-minutes."]}}